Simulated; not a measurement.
{"formula": "HfTi2C2", "space_group": "R-3m", "property": "Bader charges", "method": {"name": "r²SCAN, with Bader's analysis of the density", "program": "our DFT code", "known_error": "In our tests on over 100 crystals, our DFT code's and VASP's mean charges of an element differed by 0.01 e in the median, and by about 0.3 e at most, in perchlorates, where our DFT code's match a calculation with all the electrons."}, "notes": ["A Bader charge is not an oxidation state: in a salt it's usually smaller, and in an alloy it also counts how the atoms share the space.", "Our own script averages the atoms' charges, and gives any maximum of the density on a bond between two like atoms of a non-metal or metalloid to those atoms.", "Electrons between the atoms, as in an electride, count as an atom's unless the density has a maximum there.", "The values leave out spin–orbit coupling."], "structure": {"cell": {"a": 3.163, "c": 22.77}, "sites": [["Hf", "3a", 0, 0, 0], ["Ti", "6c", 0, 0, 0.2246], ["C", "6c", 0, 0, 0.3958]], "relaxed_in": "r²SCAN", "starting_structure": "a calculated one from the Alexandria database"}, "values": {"mean_charges_e": {"Hf": 1.93, "Ti": 1.13, "C": -2.1}, "mean_basin_volumes_Å3": {"Hf": 11.1, "Ti": 13.6, "C": 13.8}}, "ground_state": {"method": "r²SCAN", "program": "our DFT code", "energy_above_hull_meV_per_atom": 71, "magnetic_order": "none"}, "run_times": {"this_property": ["Our DFT code, r²SCAN single point with Bader charges (5 atoms, 1,728 k-points): 16 s on 4 vCPUs (AMD EPYC)."]}}